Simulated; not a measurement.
{"material": "amorphous Zr₆₇La₂₅Ta₈ oxide", "nominal_atomic_percent": {"La": 8.58, "O": 65.69, "Ta": 2.74, "Zr": 22.98}, "how_its_cells_were_made": "The learned potential PET-MAD-S 1.6 cooled 6 melts of about 100 atoms (starting temperature 3300 to 4400 K) at 73 to 96 K/ps, with its pressure corrected to DFT's, to 45% of their starting temperature, and then to 300 K in a few ps. VASP, in r²SCAN+rVV10 without spin, then relaxed each glass's atoms and volume at 0 K. Springs kept the hot anions from pairing. So fast a quench leaves more disorder than a real glass has, and the composition may really crystallise or unmix.", "cells": 6, "density": {"method": "The volume that VASP's r²SCAN+rVV10 gave after the learned potential's quench.", "known_error": "It was 4% from the measured density (root mean square) in 45 oxide glasses and dense films.", "g_per_cm3": 5.96}, "thermal_conductivity": {"method": "Calculated by the harmonic theory of Allen and Feldman, in r²SCAN+rVV10 without spin, by our plane-wave PAW DFT code. That relaxed each cell's atoms again at its volume, to 0.003 eV/Å, and found its force constants by perturbation theory, at 500 eV and Γ. They were interpolated to 4×4×4 wavevectors, with the long-ranged forces of the Born charges. A mode's diffusivity sums its couplings to the others by the heat flux, and we gave that sum's delta function a Gaussian's standard deviation of 1 to 1.1 meV, which is four spacings of the lower half of the modes. The modes have Bose–Einstein statistics, and the structure is frozen at every temperature. Anharmonicity, the long free paths of sound waves, any electrons' heat and a film's interfaces are left out.", "known_error": "It usually reads low, and it failed its check on films. For about 55 bulk oxide glasses at room temperature, it gave a median 0.8 of the measured value, and 0.65 to 1.1 for eight in ten. About a quarter of those were measured as diffusivities, which we multiplied by our own heat capacities. For 19 oxide and nitride films the median was 0.8 too, but that range was 0.5 to 1.6, and it predicted the changes between one laboratory's films no better than assuming none. In–Zn and In–Ga–Zn oxides read 0.45 to 0.75, and no oxide of Hf or Zr could be checked. Other temperatures are nearly unchecked, and the cold values can be much lower still, as Si₃N₄'s was at 100 K.", "numerical_tests": "In tests on three to fourteen oxide cells each, other k-points, a higher cutoff or HSE06 moved the value at 300 K by under 2%. Twice the atoms moved Al₂O₃'s by 2%, and SiO₂'s by −1 ± 8%. VASP's force constants, with our own sum, agreed within 3% in two cells.", "cautions": ["Some of these results are doubtful; see the notes after them."], "at_300_k_w_per_m_k": 0.895, "its_standard_error_over_the_cells": 0.01, "by_cell_at_300_k_w_per_m_k": {"1": 0.92, "2": 0.854, "3": 0.86, "4": 0.934, "5": 0.884, "6": 0.915}, "thermal_diffusivity_at_300_k_mm2_per_s": 0.374, "by_temperature_w_per_m_k": {"100 K": 0.444, "150 K": 0.622, "200 K": 0.748, "250 K": 0.835, "300 K": 0.895, "400 K": 0.967, "500 K": 1.01, "600 K": 1.03}, "notes_on_the_results": {"cautions": ["In cell 2, the Bragg reflections are near or over our limit for a glass, so there may be some crystalline order."]}}, "minimum_thermal_conductivity": {"method": "Cahill and Pohl's formula, for comparison, with the speeds of sound from Voigt's averages of VASP's r²SCAN+rVV10 elastic constants. For those a learned potential proposed how the ions follow a strain.", "known_error": "For about 75 oxides and nitrides, the value at 300 K was a median 1.0 times the measured one, and 0.7 to 1.6 for eight in ten. Such cells' Young's moduli average about a fifth under the measured ones, so the speeds are probably a tenth low.", "longitudinal_and_transverse_speeds_km_per_s": [5.35, 2.8], "at_300_k_w_per_m_k": 0.95, "at_high_temperature_w_per_m_k": 1.1}, "thermodynamics": {"method": "Our harmonic sums over the same r²SCAN+rVV10 modes of our DFT code, at constant volume.", "known_error": "They weren't checked against measurements. They leave out anharmonicity, expansion, the glass transition and the configurational entropy.", "heat_capacity_j_per_g_k": {"100 K": 0.167, "150 K": 0.254, "200 K": 0.32, "250 K": 0.367, "300 K": 0.401, "400 K": 0.443, "500 K": 0.467, "600 K": 0.481}, "vibrational_entropy_at_300_k_j_per_k_and_mole_of_atoms": 20.5, "zero_point_energy_mev_per_atom": 64.3}, "vibrations": {"method": "Our sums over the same harmonic r²SCAN+rVV10 modes and Allen–Feldman diffusivities of our DFT code, with the cells pooled. A participation ratio is 1 where all atoms share a mode's energy equally.", "known_error": "They weren't checked against measurements. In four cells of various glasses, VASP's wavenumbers agreed within about 5 cm⁻¹ (root mean square). So small a cell describes the lowest band poorly, and overstates a localised mode's participation ratio.", "columns": ["per cent of the modes", "their mean diffusivity in mm²/s", "per cent of the conductivity at 300 K", "their mean participation ratio at Γ", "per cent of the infrared intensity at Γ, by the Born charges of every cell"], "by_wavenumber_per_cm": {"0 to 50": [1.7, 0.875, 5.0, 0.12, 0.2], "50 to 100": [7.3, 0.55, 13.6, 0.22, 1.1], "100 to 150": [9.9, 0.452, 14.9, 0.29, 2.5], "150 to 200": [9.1, 0.402, 11.9, 0.38, 5.1], "200 to 250": [9.2, 0.363, 10.5, 0.42, 8.2], "250 to 300": [8.9, 0.337, 9.0, 0.42, 12.8], "300 to 350": [8.4, 0.319, 7.6, 0.41, 16.3], "350 to 400": [7.7, 0.321, 6.5, 0.39, 14.0], "400 to 450": [7.5, 0.318, 5.9, 0.37, 11.8], "450 to 500": [7.3, 0.303, 5.1, 0.35, 10.6], "500 to 550": [6.4, 0.283, 3.8, 0.32, 7.1], "550 to 600": [4.8, 0.271, 2.5, 0.29, 4.1], "600 to 650": [3.1, 0.243, 1.3, 0.26, 2.1], "650 to 700": [3.4, 0.273, 1.4, 0.26, 1.7], "700 to 750": [3.0, 0.225, 0.9, 0.2, 1.3], "750 to 800": [1.7, 0.086, 0.2, 0.09, 0.8], "800 to 850": [0.6, 0.027, 0.0, 0.05, 0.3], "850 to 900": [0.1, 0.016, 0.0, 0.02, 0.0]}}, "dielectric_response": {"method": "Perturbation theory in r²SCAN+rVV10 by our DFT code, on a shifted 2×2×2 mesh, with the ions' part from the harmonic modes at Γ. One soft mode can dominate that part in a cell, so these are medians over every cell.", "known_error": "These weren't themselves checked against measurements. In 356 oxide cells both constants were a median 2% above those of a method in VASP, whose static constant erred by about 25% against measured oxides. That one was 1.6 to 1.8 times too high for five of nine films with much La or Zr, and only 0.4 to 0.6 of the four highest measured constants, those of Nb₂O₅, SrTa₂O₆, LaLuO₃ and a bismuth borate.", "electronic_dielectric_constant": 4.57, "static_dielectric_constant": 25.2, "mean_born_charges_e": {"La": 4.31, "O": -2.6, "Ta": 5.88, "Zr": 5.1}}, "run_times": ["r²SCAN+rVV10 relaxation, perturbation theory with a field and Allen–Feldman sums in our DFT code, 6 runs (96 to 102 atoms): 569 to 683 s each on 16 vCPUs (AMD EPYC)."]}